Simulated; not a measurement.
{"material": "P-6m2 NbN(10-11) on Pm-3n Mo₃Si(110)", "family": "joints between two conductors", "design": {"substrate": "Mo3Si", "film": "NbN P-6m2", "fit": 1}, "method": "One abrupt interface between two stoichiometric slabs in vacuum, at 0 K, with the film strained to the substrate. Indices are on the axes of each space group's standard setting. Each crystal was relaxed beforehand in r²SCAN+rVV10 in VASP. The learned potential PET-MAD ranked its faces and endings, and with D3 chose the arrangement, and but for magnetic metals and some other magnets set the film's thinning and inner displacements and each slab's far face, which DFT holds as they are. r²SCAN+rVV10 in our DFT code (PAW, 480 eV, dipole correction) relaxed up to 6 Å on each side of the interface, and the same atoms of each slab alone, for up to three pairs of endings. The values are those of the pair with the highest work of separation less the cost of its two cuts, which is the potential's less what the bare slabs gain in DFT.", "check_against_measurements": {"summary": "The works were compared with published values for 30 pairs. The 6 pairs of solid elements, whose values rest on estimated surface energies, were 0.27 J/m² off (root mean square), but the 24 of a metal on a carbide, nitride or boride, mostly measured as liquid drops and then raised by 28% (the median by which the solid metals' calculated surface energies exceed their liquids' measured surface tensions), were 1.3 J/m² too high on average, and their differences hardly beat predicting none (1.15 against 1.26 J/m²). The work functions of 41 faces, nearly all of elements, were 0.31 eV off, and 0.11 eV too low on average. Works between other compounds, and the distance, are unchecked. About a fifth of the library was added after this comparison: most of its magnets, ordered alloys and semimetals, every crystal of over 24 atoms, and those with Pr, Nd or a noble gas.", "properties": {"work of separation": {"bar": "missed, with an error in a change of 1.18 J/m², against a bar of 0.45 and 1.44 for predicting no change", "least_change_taken_as_resolved": "1.45 J/m²"}, "contact potential": {"bar": "missed, with an error in a change of 0.41 eV, against a bar of 0.30 and 0.82 for predicting no change", "least_change_taken_as_resolved": "0.45 eV"}}}, "warnings": ["Nothing tests whether the two crystals would react, or whether this interface could be grown. Other faces, endings or oxygen contents can give very different values."], "substrate": {"formula": "Mo3Si", "space_group": "Pm-3n", "lattice_lengths_A": [4.884, 4.884, 4.884], "face": "(110)", "cells_in_the_ending": 1, "outer_planes_before_relaxing": "Mo₂, Mo₂ at 0.9 Å, Mo₂ at 1.7 Å, Si₂ at 2.6 Å", "bare_work_function_eV": 3.9}, "film": {"formula": "NbN", "space_group": "P-6m2", "lattice_lengths_A": [2.948, 2.948, 2.873], "face": "(10-11)", "cells_in_the_ending": 1, "outer_planes_before_relaxing": "Nb, N at 0.3 Å, Nb at 1.9 Å, N at 2.2 Å", "note": "The lattice lengths are the unstrained crystal's, and the bare levels the strained film's.", "bare_work_function_eV": 4.01}, "fit": "6 cells of NbN(10-11) on 2 of Mo₃Si(110), with [1-210] along [1-11], in 67.5 Å² and 148 atoms; the film is strained by +3.8% and −4.3% in the plane and +0.1% along its normal", "values": {"work_of_separation_J_per_m2": 5.03, "shortest_distance_across_A": 2.06, "contact_potential_eV": 0.11}, "standard_errors": {}, "definitions": {"work_of_separation_J_per_m2": "The energy to part the interface into two relaxed slabs, with the film still strained.", "shortest_distance_across_A": "The shortest distance between an atom of the substrate and one of the film.", "contact_potential_eV": "The film's work function less the substrate's, on the bare faces that join."}, "search": ["the learned potential PET-MAD, with D3's dispersion, relaxed 32 placings of 3 pairs of endings, and has a work of separation of 5.40 J/m² for this one", "Mo₃Si ends, before relaxing and in one cell of its face, in Mo₂, Mo₂ at 0.9 Å, Mo₂ at 1.7 Å, Si₂ at 2.6 Å", "NbN ends, before relaxing and in one cell of its face, in Nb, N at 0.3 Å, Nb at 1.9 Å, N at 2.2 Å"], "other_endings": [], "bonding": "shortest distance across 2.06 Å (N–Mo, the film's atom first); contacts within 1.17 times their covalent radii and 0.7 Å of both atoms' shortest: N–Mo 8.9 per nm² at 2.06–2.44 Å, Nb–Mo 26.7 per nm² at 2.60–3.42 Å", "structure": {"cell_A": [[4.884, 6.908, 0.0], [-4.884, 6.908, 0.0], [0.0, 0.0, 40.32]], "symbols": "Si Si Mo Mo Mo Mo Mo Mo Si Si Mo Mo Mo Mo Mo Mo Si Si Mo Mo Mo Mo Mo Mo Si Si Mo Mo Mo Mo Mo Mo Si Si Mo Mo Mo Mo Mo Mo Si Si Mo Mo Mo Mo Mo Mo Si Si Mo Mo Mo Mo Mo Mo Si Si Mo Mo Mo Mo Mo Mo N Nb N Nb N Nb N Nb N Nb N Nb N Nb N Nb N Nb N Nb N Nb N Nb N Nb N Nb N Nb N Nb N Nb N Nb N Nb N Nb N Nb N Nb N Nb N Nb N Nb N Nb N Nb N Nb N Nb N Nb N Nb N Nb N Nb N Nb N Nb N Nb N Nb N Nb N Nb N Nb N Nb N Nb", "substrate_atoms": 64, "positions_from_the_learned_potential_A": [[0.01, 13.74, 7.2], [2.45, 3.53, 7.2], [2.45, 6.15, 7.78], [0.0, 4.21, 7.78], [-3.66, 8.64, 8.73], [-1.22, 8.64, 8.72], [2.44, 4.4, 9.58], [0.0, 5.96, 9.57], [0.0, 3.45, 10.4], [-2.44, 6.92, 10.4], [-2.44, 9.5, 11.27], [0.0, 0.87, 11.26], [1.22, 5.18, 12.13], [-1.22, 12.09, 12.13], [-2.44, 7.77, 13.0], [0.0, 2.59, 13.0], [-0.0, 0.0, 13.86], [2.44, 3.45, 13.86], [2.45, 6.02, 14.72], [0.0, 4.32, 14.71], [-3.66, 8.63, 15.59], [-1.22, 8.64, 15.6], [2.44, 4.28, 16.48], [0.01, 6.07, 16.43], [0.04, 3.42, 17.22], [-2.46, 6.97, 17.29], [-2.48, 9.46, 18.34], [0.04, 0.91, 18.29], [1.2, 5.25, 18.97], [3.65, 5.2, 18.86], [-2.12, 7.33, 19.9], [-0.19, 2.97, 19.78], [0.01, 6.84, 7.2], [-2.44, 3.53, 7.2], [-2.44, 6.15, 7.78], [0.0, 11.12, 7.78], [1.22, 8.64, 8.73], [-1.22, 1.73, 8.72], [-2.44, 4.4, 9.58], [0.0, 12.87, 9.57], [0.0, 10.35, 10.4], [2.44, 6.92, 10.4], [2.44, 9.5, 11.27], [0.0, 7.77, 11.26], [1.22, 12.09, 12.13], [-1.22, 5.18, 12.13], [2.44, 7.77, 13.0], [0.0, 9.5, 13.0], [-0.0, 6.91, 13.86], [2.44, 10.36, 13.86], [-2.44, 6.04, 14.71], [-0.01, 11.24, 14.72], [1.22, 8.64, 15.56], [3.67, 8.63, 15.58], [-2.46, 4.3, 16.4], [0.02, 12.98, 16.45], [-0.03, 10.32, 17.28], [2.45, 6.92, 17.21], [2.42, 9.47, 18.14], [0.05, 7.8, 18.18], [1.21, 12.03, 18.87], [-1.24, 5.15, 18.74], [2.59, 7.58, 19.73], [-0.15, 9.7, 19.89], [-0.42, 1.25, 33.12], [-0.85, 3.28, 32.89], [2.76, 9.36, 31.3], [-0.26, 1.14, 31.01], [0.14, 2.58, 29.39], [2.83, 9.31, 29.09], [-1.66, 3.85, 27.49], [0.21, 2.53, 27.18], [-1.03, 1.68, 25.58], [-1.6, 3.81, 25.27], [1.25, 1.8, 23.71], [-0.95, 1.61, 23.36], [-0.53, 3.06, 21.83], [-1.12, 5.2, 21.49], [-2.86, 4.71, 33.12], [-3.29, 6.74, 32.89], [0.32, 12.82, 31.3], [-2.7, 4.59, 31.01], [-2.3, 6.04, 29.39], [0.39, 12.77, 29.09], [-4.1, 7.31, 27.49], [-2.23, 5.99, 27.18], [-3.46, 5.13, 25.56], [-4.03, 7.25, 25.27], [-1.2, 5.26, 23.68], [-3.4, 5.08, 23.32], [-2.93, 6.54, 21.8], [-3.59, 8.69, 21.56], [2.84, 5.86, 33.12], [2.41, 7.89, 32.89], [1.14, 7.06, 31.3], [3.0, 5.74, 31.01], [3.4, 7.19, 29.39], [1.21, 7.01, 29.09], [1.6, 8.46, 27.49], [3.47, 7.14, 27.18], [2.24, 6.28, 25.58], [1.66, 8.42, 25.26], [4.52, 6.39, 23.64], [2.31, 6.22, 23.34], [2.74, 7.66, 21.79], [2.16, 9.85, 21.41], [0.4, 9.31, 33.12], [-0.03, 11.34, 32.89], [-1.31, 10.51, 31.3], [0.56, 9.2, 31.01], [0.96, 10.64, 29.39], [-1.24, 10.46, 29.09], [-0.84, 11.91, 27.49], [1.03, 10.59, 27.18], [-0.2, 9.74, 25.56], [-0.78, 11.86, 25.25], [2.05, 9.86, 23.66], [-0.14, 9.69, 23.31], [0.28, 11.08, 21.72], [-0.26, 13.3, 21.34], [1.21, 3.55, 33.12], [0.78, 5.59, 32.89], [-0.49, 4.76, 31.3], [1.37, 3.44, 31.01], [1.77, 4.88, 29.39], [-0.42, 4.71, 29.09], [-0.03, 6.16, 27.49], [1.84, 4.83, 27.18], [0.61, 3.98, 25.59], [0.03, 6.12, 25.27], [2.88, 4.1, 23.65], [0.68, 3.94, 23.38], [1.08, 5.35, 21.82], [0.49, 7.43, 21.44], [-1.23, 7.01, 33.12], [-1.66, 9.04, 32.89], [-2.94, 8.21, 31.3], [-1.07, 6.89, 31.01], [-0.67, 8.34, 29.39], [-2.86, 8.16, 29.09], [-2.47, 9.61, 27.49], [-0.6, 8.29, 27.18], [-1.83, 7.44, 25.57], [-2.4, 9.57, 25.27], [0.44, 7.56, 23.67], [-1.75, 7.4, 23.36], [-1.33, 8.82, 21.65], [2.83, 4.09, 21.38]], "relaxed_positions_A": [[0.01, 13.74, 7.2], [2.45, 3.53, 7.2], [2.45, 6.15, 7.78], [0.0, 4.21, 7.78], [-3.66, 8.64, 8.73], [-1.22, 8.64, 8.72], [2.44, 4.4, 9.58], [0.0, 5.96, 9.57], [0.0, 3.45, 10.4], [-2.44, 6.92, 10.4], [-2.44, 9.5, 11.27], [0.0, 0.87, 11.26], [1.22, 5.18, 12.13], [-1.22, 12.09, 12.13], [-2.44, 7.77, 13.0], [0.0, 2.59, 13.0], [0.0, 0.0, 13.86], [2.44, 3.45, 13.86], [2.45, 6.02, 14.72], [0.0, 4.33, 14.71], [-3.65, 8.63, 15.58], [-1.22, 8.64, 15.59], [2.43, 4.27, 16.49], [0.01, 6.08, 16.42], [0.05, 3.41, 17.24], [-2.45, 6.98, 17.29], [-2.44, 9.44, 18.39], [0.02, 0.92, 18.33], [1.2, 5.26, 19.04], [3.65, 5.21, 18.86], [-2.14, 7.28, 19.94], [-0.2, 2.96, 19.81], [0.01, 6.84, 7.2], [-2.44, 3.53, 7.2], [-2.44, 6.15, 7.78], [0.0, 11.12, 7.78], [1.22, 8.64, 8.73], [-1.22, 1.73, 8.72], [-2.44, 4.4, 9.58], [0.0, 12.87, 9.57], [0.0, 10.35, 10.4], [2.44, 6.92, 10.4], [2.44, 9.5, 11.27], [0.0, 7.77, 11.26], [1.22, 12.09, 12.13], [-1.22, 5.18, 12.13], [2.44, 7.77, 13.0], [0.0, 9.5, 13.0], [0.0, 6.91, 13.86], [2.44, 10.36, 13.86], [-2.44, 6.04, 14.72], [-0.0, 11.24, 14.73], [1.22, 8.64, 15.56], [3.67, 8.63, 15.57], [-2.45, 4.28, 16.39], [0.04, 13.0, 16.46], [-0.03, 10.33, 17.3], [2.46, 6.92, 17.21], [2.43, 9.48, 18.18], [0.04, 7.81, 18.2], [1.25, 12.03, 18.88], [-1.22, 5.16, 18.71], [2.56, 7.57, 19.75], [-0.13, 9.7, 19.95], [-0.45, 1.25, 33.14], [-0.89, 3.28, 32.91], [2.73, 9.36, 31.32], [-0.29, 1.14, 31.03], [0.11, 2.58, 29.42], [2.8, 9.31, 29.11], [-1.69, 3.85, 27.51], [0.18, 2.53, 27.2], [-1.06, 1.67, 25.6], [-1.63, 3.8, 25.3], [1.22, 1.79, 23.73], [-0.99, 1.61, 23.4], [-0.56, 3.03, 21.85], [-1.17, 5.18, 21.5], [-2.9, 4.7, 33.14], [-3.33, 6.74, 32.91], [0.28, 12.81, 31.32], [-2.74, 4.59, 31.03], [-2.34, 6.03, 29.42], [0.36, 12.76, 29.11], [-4.14, 7.31, 27.51], [-2.27, 5.98, 27.2], [-3.5, 5.12, 25.59], [-4.06, 7.25, 25.3], [-1.23, 5.25, 23.71], [-3.43, 5.07, 23.36], [-2.95, 6.51, 21.81], [-3.6, 8.67, 21.58], [2.8, 5.86, 33.14], [2.37, 7.89, 32.91], [1.1, 7.06, 31.32], [2.96, 5.74, 31.03], [3.36, 7.19, 29.42], [1.17, 7.01, 29.11], [1.56, 8.46, 27.51], [3.43, 7.14, 27.2], [2.21, 6.28, 25.59], [1.63, 8.4, 25.29], [4.49, 6.38, 23.66], [2.28, 6.22, 23.36], [2.71, 7.67, 21.8], [2.13, 9.84, 21.47], [0.36, 9.31, 33.14], [-0.07, 11.34, 32.91], [-1.34, 10.51, 31.32], [0.52, 9.2, 31.03], [0.92, 10.64, 29.42], [-1.27, 10.46, 29.11], [-0.88, 11.91, 27.51], [0.99, 10.59, 27.2], [-0.24, 9.73, 25.58], [-0.81, 11.86, 25.28], [2.02, 9.85, 23.68], [-0.18, 9.68, 23.35], [0.24, 11.06, 21.77], [-0.26, 13.26, 21.36], [1.18, 3.55, 33.14], [0.74, 5.59, 32.91], [-0.53, 4.75, 31.32], [1.33, 3.44, 31.03], [1.73, 4.88, 29.42], [-0.46, 4.71, 29.11], [-0.07, 6.15, 27.51], [1.8, 4.83, 27.2], [0.57, 3.98, 25.61], [0.01, 6.11, 25.3], [2.85, 4.1, 23.67], [0.65, 3.93, 23.41], [1.05, 5.34, 21.83], [0.46, 7.42, 21.45], [-1.27, 7.01, 33.14], [-1.7, 9.04, 32.91], [-2.97, 8.21, 31.32], [-1.11, 6.89, 31.03], [-0.71, 8.34, 29.42], [-2.9, 8.16, 29.11], [-2.51, 9.61, 27.51], [-0.64, 8.29, 27.2], [-1.86, 7.43, 25.6], [-2.43, 9.56, 25.3], [0.42, 7.54, 23.68], [-1.78, 7.38, 23.39], [-1.35, 8.8, 21.68], [2.83, 4.07, 21.4]], "largest_force_eV_per_A": 0.049}, "run_times": ["structure search with the learned potential PET-MAD and D3 (148 atoms): 310 s on 16 vCPUs (AMD EPYC).", "r²SCAN+rVV10 relaxation of a slab in our DFT code, 3 runs (64 to 148 atoms): 42 to 242 s each on 16 vCPUs (AMD EPYC, Intel Xeon).", "r²SCAN+rVV10 single point of a slab in our DFT code, 3 runs (64 to 148 atoms): 37 to 295 s each on 16 vCPUs (AMD EPYC, Intel Xeon)."]}